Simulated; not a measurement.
{"formula": "ZrV2O7", "space_group": "Pa-3", "property": "lattice thermal conductivity", "of": {"temperature_K": 600}, "method": {"name": "the phonons' Boltzmann equation by relaxation times, with three-phonon and isotope scattering, and wave-like tunnelling between branches, on forces from r²SCAN", "program": "The DFT code and phono3py 4.13, with our own scripts for the force constants", "known_error": "In our tests near 300 K, some in PBEsol, crystals that were too anharmonic for this method or had imaginary modes came out at 0.3 to 4 times the measured value."}, "notes": ["The crystal is taken as perfectly ordered, and any mixing of its elements on one kind of site, as in a solid solution, would usually lower the conductivity, and greatly if their masses differ widely.", "The remaining notes are on the crystal's structure and ground state.", "In our tests on thirteen oxides of pentavalent V, the gap in r²SCAN was from 13% narrower than the measured one to 30% wider, and more often wider."], "caution": "Some of these results are doubtful; see the notes after them.", "structure": {"cell": {"a": 8.914}, "sites": [["Zr", "4a", 0, 0, 0], ["V", "8c", 0.3858, 0.3858, 0.3858], ["O", "4b", 0.5, 0.5, 0.5], ["O", "24d", 0.0636, 0.7051, 0.4082]], "relaxed_in": "r²SCAN", "starting_structure": "a calculated one from the Materials Project"}, "values": {"conductivity_W_per_m_K": null}, "ground_state": {"method": "r²SCAN", "program": "dft", "energy_above_hull_meV_per_atom": 0, "magnetic_order": "none"}, "notes_on_the_results": {"notes": ["The conductivity isn't settled, since the fitted force constants give imaginary phonons, among them one of 22i cm⁻¹ at R (in the Brillouin zone of Pa-3), with 80% of its kinetic energy on O and 20% on V, so the crystal may be unstable at 0 K in this method, though the error from the fit or the k-points can be as large in a soft mode.", "With the imaginary modes simply left out, phono3py gives 1.2 W/(m K) at 600 K, as a mean over directions. That is by relaxation times and tunnelling, and without four-phonon scattering. It may be far off, and counts as no value. In our test in DFT, five real crystals with modes of up to 110i cm⁻¹ came out at 0.3 to 1.9 times their measured conductivities.", "In its harmonic spectrum, by frozen waves, a mode at Γ or on the zone's boundary is too soft, beside the calculation's noise, to be sure of its frequency or that it's real."]}, "run_times": {"this_property": ["Drawing of randomly displaced supercells: 3 s on 4 vCPUs (Intel Xeon).", "r²SCAN single point, 40 runs: from 9 s (120 atoms, 1 k-point) to 59 s (200 atoms, 4 k-points) on 16 vCPUs (AMD EPYC), summing to 15 min.", "r²SCAN DFPT permittivity and Born charges with their ground state (40 atoms, 3×3×3 k-mesh, 3×3×3 k-mesh for the density and further k-points of its own for the field's response): 28 s on 16 vCPUs (AMD EPYC).", "phono3py, harmonic phonons, after a fit of force constants to given forces (40 atoms, 125 q-points): 56 s on 16 vCPUs (AMD EPYC).", "phono3py, phonon Boltzmann transport by relaxation times with three-phonon scattering, after a fit of force constants to given forces (40 atoms, 125 q-points): 89 s on 16 vCPUs (AMD EPYC).", "Together these used 4.7 vCPU-hours."]}}